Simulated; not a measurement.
{"formula": "La3AlO6", "space_group": "Cmc2_1", "property": "point defect", "of": {"defect": "Si on Al's site"}, "method": {"name": "HSE06 supercell at one k-point, with the atoms held where r²SCAN left them after a search in PBEsol, and corrected for its size", "program": "VASP 6.6.1, with our DFT code for the band gap and the permittivities, and pydefect 0.10.1 for the correction", "known_error": "Twenty donors' levels were 0.13 eV from measured ones on average, but the eight deeper than 0.1 eV were 0.3 off and the worst 1.2."}, "notes": ["Charges from +1 to −1 were calculated, in a supercell of 80 atoms whose images lie 10.9 Å apart. There, at one mean-value k-point, away from Γ, VASP relaxed twelve defect structures with PBEsol, and then, with r²SCAN, the best at each charge that the defect held. A relaxation stops, often at its first step in the second functional, once it is predicted to gain under 4 meV more in the first or 8 meV in the second, and that gain is counted. One that runs out of steps may have up to 50 meV left. The size correction (after Kumagai and Oba) uses a static permittivity of 16.1 to 18.8 by axis.", "Only the nearest neighbours are listed, so longer bonds may be left out.", "The remaining notes are on the crystal's structure and ground state.", "The gap in r²SCAN is typically 20 to 30% too narrow, by our tests."], "caution": "Some of these results are doubtful; see the notes after them.", "values": {"host_band_gap_eV": 5.8, "stable_charges": null, "transition_levels": [{"charges": "+1/-1", "above_valence_band_eV": null, "below_conduction_band_eV": null}]}, "structure": {"cell": {"a": 9.367, "b": 11.782, "c": 5.637}, "sites": [["La", "4a", 0, 0.1062, 0], ["La", "8b", 0.1929, 0.3924, 0.0357], ["Al", "4a", 0, 0.307, 0.5763], ["O", "4a", 0, 0.2875, 0.2642], ["O", "4a", 0, 0.4487, 0.6876], ["O", "8b", 0.147, 0.2418, 0.726], ["O", "8b", 0.159, 0.0107, 0.2715]], "relaxed_in": "r²SCAN", "starting_structure": "a calculated one from the Materials Project"}, "ground_state": {"method": "r²SCAN", "program": "our DFT code", "energy_above_hull_meV_per_atom": 23, "magnetic_order": "none"}, "notes_on_the_results": {"notes": ["VASP then ran HSE06 on four of the defect's structures and on the perfect cell, with the atoms held. Those are the states that were stable in r²SCAN or might become so, and the hybrid hasn't tested any other charge. The valence-band top is the perfect cell's highest level, moved by r²SCAN's step from its k-point to the true top, and the gap of 5.8 eV is HSE06's by our DFT code.", "The study in r²SCAN has these doubts. At a charge of 0 the electron settles on La, whose empty 4f levels r²SCAN puts too low, so that charge's energy and levels aren't settled. Whether a charge more negative than 0 is stable isn't known, since that turns on an energy that this method can't give. The hybrid ran only on its structures, so a level beside a charge of 0 isn't settled here either.", "As the Fermi level rises through the gap, the defect's charge seems to go from +1 to −1. (+1/−1) isn't settled: at a charge of 0, the study in r²SCAN, with self-interaction taken out, traps its electron, and the hybrid binds it less than that study does, and by under 0.6 eV if at all, on a structure from that study. Whatever that state's energy, the charges +1 and −1 cross 5.21 eV above the valence-band top and 0.59 eV below the conduction-band bottom, so the donor level is at least that deep. The charge of −1 may not be stable at all, since the state at a charge of 0 may lie lower.", "Counting from the valence-band top, the study from r²SCAN's energies, in the same gap, has (+1/0) at 5.03 eV; (0/−1) at 5.16 eV. That study's energy at a charge of 0 isn't plain r²SCAN's, whose self-interaction tends to spread a carrier. The trapped electron's energy is taken from its orbital, as calculated in the same structure without that carrier. Not all of that study's levels are settled.", "At a charge of +1, it has 4 O at 1.65 Å, where Al had 4 O at 1.78 Å. At a charge of −1, it has 3 O at 1.70 Å, where Al had 4 O at 1.78 Å (of which 1 O is now 3.31 Å away), and lies 0.9 Å off the site.", "With self-interaction taken out, the study in r²SCAN traps an electron 0.77 eV from the conduction-band bottom, at a charge of 0. Methods can differ by half an eV or more on such a carrier, even on one structure.", "Much of the conduction-band bottom lies on La, whose 4f levels r²SCAN misplaces, so the defect's levels are less sure than usual.", "These further numbers aren't settled. A state at a charge of 0 isn't counted, since a carrier is bound less than in r²SCAN with its self-interaction taken out. If it is counted, then by HSE06's own states, at +1, 0 and −1, the metastable (+1/0) lies 0.34 eV below the conduction-band bottom.", "HSE06 often makes so wide a gap too narrow, by a few tenths of an eV or, in the widest, by over 2 eV, so levels may lie further from one edge or both than is given, and one just inside the true gap may be missed."]}, "run_times": {"this_property": ["Our DFT code, r²SCAN single point (20 atoms, 32 k-points): 15 s on 4 vCPUs (AMD EPYC).", "Our DFT code, HSE06 single point (20 atoms, 16 k-points): 80 s on 16 vCPUs (AMD EPYC).", "Our DFT code, r²SCAN single point with band energies (20 atoms, 54 k-points, bands at 4 k-points): 22 s on 4 vCPUs (AMD EPYC).", "Our DFT code, r²SCAN DFPT Γ-point phonons, permittivity and Born charges with their ground state (20 atoms, 32 k-points, further k-points of its own for the field's response): 48 s on 16 vCPUs (AMD EPYC).", "pydefect, finite-size charge corrections, 21 runs: 2 to 5 s each on 4 vCPUs (AMD EPYC), summing to 57 s.", "Its runs, timed or not, include those on the perfect crystal, and the semilocal search for the defect's structures."]}}